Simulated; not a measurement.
{"formula": "Sr3Ni3Ga4", "space_group": "R3m", "property": "plasma frequency and Fermi velocity", "method": {"name": "r²SCAN", "program": "The DFT code and BoltzTraP2 26.3.1", "known_error": "In our tests on 28 metals, its plasma frequencies missed the measured ones by 13% in the median and were mostly too high, most of all in the magnets Fe and FeSn, at 1.7 and 2.6 times the measured."}, "notes": ["BoltzTraP2 interpolated the bands from 891 irreducible k-points. The sums over the Fermi surface are at 300 K, without spin–orbit coupling. The plasma frequency is Drude's, unscreened. All electrons are taken to have one mean free path λ, which isn't calculated. Correlations that make electrons heavier are left out."], "caution": "Some of these results are doubtful; see the notes after them.", "structure": {"cell": {"a": 10.31, "c": 6.942}, "sites": [["Sr", "9b", 0.1321, 0.8679, 0], ["Ni", "9b", 0.2494, 0.7506, 0.3217], ["Ga", "3a", 0, 0, 0.349], ["Ga", "9b", 0.1371, 0.8629, 0.4979]], "relaxed_in": "r²SCAN", "starting_structure": "a calculated one from the Open Quantum Materials Database"}, "values": {"plasma_frequency_eV": 1.21, "rms_fermi_velocity_1e5_m_per_s": 2.23, "resistivity_times_mean_free_path_1e-16_ohm_m2": 81.9, "lowest_plasma_frequency_eV": 1.16, "highest_plasma_frequency_eV": 1.24, "resistivity_times_mean_free_path_along_best_axis_1e-16_ohm_m2": 78.8, "resistivity_times_mean_free_path_along_worst_axis_1e-16_ohm_m2": 88.9}, "ground_state": {"method": "r²SCAN", "program": "dft", "energy_above_hull_meV_per_atom": 0, "magnetic_order": "none"}, "notes_on_the_results": {"notes": ["The plasma frequency is 1.24 eV in the ab plane and 1.16 along c, with a root mean square of 1.21. On their own k-mesh, these sums have 0.24 states per eV and atom at the Fermi level.", "The resistivity times λ is 78.8 × 10⁻¹⁶ Ω m² in the ab plane and 88.9 along c, with a harmonic mean of 81.9.", "In this method it has few carriers, whose number rests on a slight overlap of the bands, so these figures are only rough."]}, "run_times": {"this_property": ["r²SCAN single point with band energies (10 atoms, 6×6×6 k-mesh, bands at 60 k-points): 42 s on 4 vCPUs (AMD EPYC).", "r²SCAN single point with band energies, 6 runs (10 atoms, 6×6×6 k-mesh): from 23 s (bands at 146 k-points) to 57 s (bands at 891 k-points) on 16 vCPUs (AMD EPYC), summing to 3.4 min.", "BoltzTraP2, band interpolation and Boltzmann transport, 4 runs (10 atoms, 4 bands): from 4 s (60 irreducible k-points) to 9 s (891 irreducible k-points) on 4 vCPUs (AMD EPYC), summing to 22 s.", "Together these used 59 vCPU-minutes."]}}